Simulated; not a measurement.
{"formula": "Hg2CdZnS4", "space_group": "I-42m", "property": "point defect", "of": {"defect": "Cd on Hg's site"}, "method": {"name": "HSE06 supercell at one k-point, with the atoms held where r²SCAN left them after a search in PBEsol, and corrected for its size", "program": "VASP 6.6.1, with our DFT code for the band gap and the permittivities, and pydefect 0.10.1 for the correction"}, "notes": ["Charges from +2 to −2 were calculated, in a supercell of 48 atoms whose images lie 10.8 Å apart. There, at one mean-value k-point, away from Γ, VASP relaxed 16 defect structures with PBEsol, and then, with r²SCAN, the best at each charge that the defect held. A relaxation stops, often at its first step in the second functional, once it is predicted to gain under 4 meV more in the first or 8 meV in the second, and that gain is counted. One that runs out of steps may have up to 50 meV left. The size correction (after Kumagai and Oba) uses a static permittivity of 12.9 to 16.5 by axis.", "An electron that might trap itself beside it wasn't sought. Only the nearest neighbours are listed, so longer bonds may be left out."], "caution": "The crystal's structure or ground state is in some doubt; see the notes after the results.", "values": {"host_band_gap_eV": 1.37, "stable_charges": [0], "transition_levels": []}, "structure": {"cell": {"a": 5.783, "c": 11.514}, "sites": [["Hg", "4d", 0, 0.5, 0.25], ["Cd", "2a", 0, 0, 0], ["Zn", "2b", 0, 0, 0.5], ["S", "8i", 0.2349, 0.2349, 0.3835]], "relaxed_in": "r²SCAN", "starting_structure": "a calculated one from the Alexandria database"}, "ground_state": {"method": "r²SCAN", "program": "our DFT code", "energy_above_hull_meV_per_atom": 24, "magnetic_order": "none"}, "repeats": [{"of": "the study of a defect in HSE06", "report": ["Our DFT code repeated one HSE06 run for each charge that counts, on the structure that was picked from VASP's runs, with its own PAW files. Counting from the valence-band top, it has no level in the gap. VASP's values are in brackets. The gap, the step from the supercell's k-point to the true valence-band top and the permittivity weren't repeated. Our DFT code's orbitals weren't examined, so VASP's runs decide which states count.", "VASP finds no donor level, and the states that our DFT code repeated give none. VASP finds no acceptor level, and the states that our DFT code repeated give none."], "run_times": {"this_calculation": ["Our DFT code, HSE06 single point, 3 runs (48 atoms, 1 k-point): from 38 s (charged cell) to 48 s on 16 vCPUs (AMD EPYC), summing to 2.1 min.", "pydefect, finite-size charge corrections: 2 s on 4 vCPUs (Intel Xeon).", "Our DFT code, r²SCAN single point with band energies (8 atoms, 5×5×5 k-mesh, bands at 26 k-points): 11 s on 4 vCPUs (AMD EPYC).", "Together these used 34 vCPU-minutes."]}}], "notes_on_the_results": {"notes": ["VASP then ran HSE06 on two of the defect's structures and on the perfect cell, with the atoms held. Those are the states that were stable in r²SCAN or might become so, and the hybrid hasn't tested any other charge. The valence-band top is the perfect cell's highest level, moved by r²SCAN's step from its k-point to the true top, and the gap of 1.4 eV is HSE06's by our DFT code. These values leave out spin–orbit coupling, which hardly changes the ground state's gap.", "The defect is neutral at every Fermi level, with no level found in the gap. No positive state was found to be stable in the gap (though the crossing (+2/0) lies only 0.13 eV inside the valence band). No negative state was found to be stable in the gap.", "Counting from the valence-band top, the study from r²SCAN's energies, in the same gap, has no level in the gap.", "At a charge of 0, it has 4 S at 2.54 Å, where Hg had 4 S at 2.56 Å.", "The remaining notes are on the crystal's structure and ground state.", "Without spin–orbit coupling, a narrow gap in r²SCAN of a compound of Sb, Te, Hg or Tl can be too wide as well as too narrow."], "on_the_method": {"known_error": "This sort of defect wasn't checked systematically, but donors' levels deeper than 0.1 eV were 0.3 eV from measured ones on average, and anion vacancies' 0.5 eV."}}, "run_times": {"this_property": ["Our DFT code, HSE06 single point (8 atoms, 75 k-points): 32 s on 16 vCPUs (AMD EPYC).", "Our DFT code, r²SCAN single point with band energies (8 atoms, 5×5×5 k-mesh, bands at 4 k-points): 8 s on 4 vCPUs (AMD EPYC).", "Our DFT code, r²SCAN DFPT Γ-point phonons, permittivity and Born charges with their ground state (8 atoms, 200 k-points, further k-points of its own for the field's response): 52 s on 16 vCPUs (AMD EPYC).", "pydefect, finite-size charge corrections, 16 runs: 2 to 4 s each on 4 vCPUs (AMD EPYC), summing to 41 s.", "Its runs, timed or not, include those on the perfect crystal, and the semilocal search for the defect's structures."]}}